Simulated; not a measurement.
{"formula": "RbYS4", "space_group": "P4/nbm", "property": "Bader charges", "method": {"name": "r²SCAN, with Bader's analysis of the density", "program": "our DFT code", "known_error": "In our tests on over 100 crystals, our DFT code's and VASP's mean charges of an element differed by 0.01 e in the median, and by about 0.3 e at most, in perchlorates, where our DFT code's match a calculation with all the electrons."}, "notes": ["A Bader charge is not an oxidation state: in a salt it's usually smaller, and in an alloy it also counts how the atoms share the space.", "Our own script averages the atoms' charges, and gives any maximum of the density on a bond between two like atoms of a non-metal or metalloid to those atoms.", "The remaining notes are on the crystal's structure and ground state.", "The gap in r²SCAN is typically 20 to 30% too narrow, by our tests."], "structure": {"origin_choice": 2, "cell": {"a": 5.955, "c": 8.25}, "sites": [["Rb", "2a", 0.25, 0.25, 0], ["Y", "2b", 0.25, 0.25, 0.5], ["S", "8m", 0.125, 0.875, 0.3035]], "relaxed_in": "r²SCAN", "starting_structure": "a calculated one, made by putting other elements into a structure from the Materials Project or the Crystallography Open Database and relaxing it with the learned potential PET-OMat"}, "values": {"mean_charges_e": {"Rb": 0.83, "Y": 2.0, "S": -0.71}, "mean_basin_volumes_Å3": {"Rb": 28.3, "Y": 14.3, "S": 25.8}}, "ground_state": {"method": "r²SCAN", "program": "our DFT code", "energy_above_hull_meV_per_atom": 12, "magnetic_order": "none"}, "run_times": {"this_property": ["Our DFT code, r²SCAN single point with Bader charges (12 atoms, 150 k-points): 13 s on 4 vCPUs (Intel Xeon)."]}}